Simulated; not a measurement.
{"formula": "SrNb2V2O11", "space_group": "Cm", "property": "core-level shift in X-ray photoemission", "of": {"line": "O 1s", "reference": "IrO₂, in space group 136"}, "method": {"name": "r²SCAN without spin–orbit coupling, with a core electron taken out of one atom in a supercell of 48 atoms, and the valence electrons relaxed (ΔSCF). Our own script subtracts the reference crystal's result", "program": "VASP 6.6.1, with our DFT code and pydefect 0.10.1 for a charged supercell's images", "known_error": "In our tests on 16 lines of oxides with a gap, 11 shifts were 0.4 to 1.5 eV above the measured ones, by 1.1 on average, and the others, which were Ti's and those of the narrow-gap Bi₂O₂Se, were up to 0.8 below them."}, "notes": ["The hole leaves the supercell charged. The screening part includes a correction of +0.51 eV for its periodic images, with the electrons' permittivity of 4.1 to 4.8 that our DFT code gives in r²SCAN.", "Counted from the valence band's top, as the known error's measurements of such crystals are too, a shift tells as much of that top as of the atom's charge. Counted from the Fermi level, as most spectra are, the line would lie higher by up to that top's real distance from the conduction band. The top is r²SCAN's, whose error differs between kinds of state, so a small shift between two crystals with unlike tops may be the functional's.", "The sites of O are numbered as the structure lists them, and a value without a site is the mean over its atoms.", "A positive shift is a higher binding energy than the reference's. The initial-state part is from the level's depth in the ground state, and the screening part is positive where the hole is screened less well than in the reference. Satellites, vibrations and surfaces are left out.", "The level's depth is from the crystal's own cell, and the screening part from two runs of the supercell with the same settings, with the hole and without. There the hole's atom is a species of its own, and the others may have softer PAW files.", "The reference was calculated at its measured structure.", "The remaining notes are on the crystal's structure and ground state.", "In our tests on thirteen oxides of pentavalent V, the gap in r²SCAN was from 13% narrower than the measured one to 30% wider, and more often wider."], "structure": {"cell": {"a": 9.526, "b": 5.552, "c": 9.504, "beta": 109.22}, "sites": [["Sr", "2a", 0, 0, 0], ["Nb", "2a", 0.0863, 0, 0.3896], ["Nb", "2a", 0.8271, 0, 0.6116], ["V", "2a", 0.3659, 0, 0.185], ["V", "2a", 0.5735, 0, 0.8157], ["O", "2a", 0.2326, 0, 0.2714], ["O", "2a", 0.2718, 0, 1.0063], ["O", "2a", 0.5986, 0, -0.0057], ["O", "2a", 0.7466, 0, 0.7896], ["O", "2a", 0.9269, 0, 0.4687], ["O", "4b", 0.192, 0.2505, 0.5164], ["O", "4b", 0.4745, 0.2593, 0.2262], ["O", "4b", 0.4743, 0.2592, 0.7445]], "relaxed_in": "r²SCAN", "starting_structure": "a calculated one from the Open Quantum Materials Database"}, "values": {"binding_energy_from_the_valence_band_top_eV": 527.84, "binding_energy_shift_eV": -2.16, "initial_state_part_eV": -3.34, "screening_part_eV": 1.18, "binding_energy_from_the_valence_band_top_by_site_eV": {"O1": 527.93, "O2": 527.76, "O3": 527.76, "O4": 527.8, "O5": 527.87, "O6": 527.85, "O7": 527.83, "O8": 527.9}, "binding_energy_shift_by_site_eV": {"O1": -2.07, "O2": -2.24, "O3": -2.24, "O4": -2.2, "O5": -2.13, "O6": -2.15, "O7": -2.17, "O8": -2.1}, "initial_state_part_by_site_eV": {"O1": -3.27, "O2": -3.35, "O3": -3.33, "O4": -3.45, "O5": -3.26, "O6": -3.28, "O7": -3.42, "O8": -3.33}, "screening_part_by_site_eV": {"O1": 1.2, "O2": 1.11, "O3": 1.09, "O4": 1.25, "O5": 1.13, "O6": 1.13, "O7": 1.25, "O8": 1.23}, "counted_from": "the valence band's top", "reference_counted_from": "the Fermi level"}, "ground_state": {"method": "r²SCAN", "program": "our DFT code", "energy_above_hull_meV_per_atom": 0, "magnetic_order": "none"}, "run_times": {"this_property": ["Our DFT code, r²SCAN DFPT permittivity and Born charges with their ground state (16 atoms, 81 k-points, further k-points of its own for the field's response): 20 s on 16 vCPUs (AMD EPYC).", "pydefect, image-charge correction: 1 s on 4 vCPUs (Intel Xeon).", "Its runs, timed or not, include those on its reference."]}}